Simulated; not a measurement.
{"formula": "Fe3Al2Si", "space_group": "P6_3/mmc", "property": "magnetocrystalline anisotropy and orbital moments", "method": {"name": "r²SCAN with spin–orbit coupling, in the projected form, by second variation, summed by tetrahedra, without the spins' canting", "program": "dft", "known_error": "On 20 ferromagnetic metals in our tests, given their measured structures and orders, it had the measured easy direction for 16 and the anisotropy constant within a factor of two for 10, but another order can reverse its sign. r²SCAN has no unique form for spins that can tilt. On 60 random magnets with small cells, in the DFT code but with smearing, older PAW data and coarser k-meshes, the spin–orbit part in its multicollinear form, which we trust less, differed from the projected form's by a median of 21%, and had the other sign for 6."}, "notes": ["The anisotropy is for 0 K, and includes the dipolar energy. We haven't tested the orbital moments against measurements.", "The remaining notes are on the crystal's structure and ground state.", "r²SCAN can give a metal moments that are too large, or that the real one lacks, and can choose the wrong order."], "values": {"anisotropy_constant_MJ_per_m3": 0.85, "anisotropy_energy_meV_per_magnetic_atom": 0.13, "easy_axis": "c", "direction_is_clear_of_the_k_point_error": true, "orbital_moments_μB": {"spins along c": {"Fe": 0.051}, "spins along a": {"Fe": 0.043}}}, "structure": {"cell": {"a": 4.834, "c": 7.405}, "sites": [["Fe", "6h", 0.1704, 0.3408, 0.25], ["Al", "4f", "1/3", "2/3", 0.5635], ["Si", "2a", 0, 0, 0]], "relaxed_in": "r²SCAN", "starting_structure": "a calculated one from the Alexandria database"}, "ground_state": {"method": "r²SCAN", "program": "dft", "energy_above_hull_meV_per_atom": 0, "magnetic_order": "antiferromagnetic"}, "notes_on_the_results": {"notes": ["In the calculated order, spins are parallel out to 2.47 Å, and opposed in all of the Fe–Fe pairs at 3.97 Å and in none at 4.19 Å. The real crystal's pattern can be another.", "Spin–orbit coupling is added to the collinear state by second variation. In r²SCAN the spin moments within atomic spheres are Fe ±2.17, Al ±0.04 μB.", "The easy axis is c. Spins at right angles to it, along a, cost 0.133 meV per magnetic atom more, so K = 0.85 MJ/m³, to within about 0.08 from the k-points and how they are summed.", "In meV per magnetic atom, the energy along a less that along c is made of +0.218 from spin–orbit coupling in second variation with smearing, +0.008 from removing the smearing and −0.094 from the dipolar fields between the atoms (without a sample's shape). Half the change in each element's spin–orbit energy is Fe +0.221, Al −0.002, Si −0.002. That splits what two elements cause together equally between them, and would add up to the first part if second order were exact.", "Orbital moments are means over a site's atoms, projected on orthogonalised (Löwdin) atomic orbitals, in second variation, and positive where parallel to the atom's spin.", "The dipolar part is summed over the spin density of the run without spin–orbit coupling. It leaves out each atom's field on itself, taking an atom to be all the points that lie nearest to it. With touching spheres as the atoms, it would be −0.093 meV per magnetic atom, in place of −0.094.", "In its projected form, r²SCAN sees the spin density only along the direction that is being tested, so a tilt of the spins away from that direction has no exchange field. Symmetry lets the spins cant when they lie along some of these directions. The projected form leaves out the energy of that canting, which can exceed the whole anisotropy, and reverse its sign.", "The finest k-mesh has 2,560 points. The directions' energies are summed on it by tetrahedra, which have no smearing but converge more slowly with the k-mesh. The density, the spin and orbital moments and the elements' shares have a Gaussian smearing of 0.1 eV. The PAW data and the cutoff, of 561 eV, are the defaults of the DFT code."]}, "run_times": {"this_property": ["r²SCAN single point (12 atoms, 320 k-points, spin-polarised): 49 s on 4 vCPUs (Intel Xeon).", "NumPy and SciPy, dipolar sum over the spin density: 13 s on 4 vCPUs (Intel Xeon).", "r²SCAN single point with force-theorem magnetic anisotropy, continued from the converged state (12 atoms, 320 k-points, 2,560-point k-mesh for the non-self-consistent bands, spin-polarised): 7.0 min on 4 vCPUs (Intel Xeon).", "Together these used 32 vCPU-minutes."]}}